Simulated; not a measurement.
{"formula": "ZrAuAl2", "space_group": "Cmcm", "property": "Bader charges", "method": {"name": "r²SCAN, with Bader's analysis of the density", "program": "our DFT code", "known_error": "In our tests on over 100 crystals, our DFT code's and VASP's mean charges of an element differed by 0.01 e in the median, and by about 0.3 e at most, in perchlorates, where our DFT code's match a calculation with all the electrons."}, "notes": ["A Bader charge is not an oxidation state: in a salt it's usually smaller, and in an alloy it also counts how the atoms share the space.", "Our own script averages the atoms' charges, and gives any maximum of the density on a bond between two like atoms of a non-metal or metalloid to those atoms.", "Electrons between the atoms, as in an electride, count as an atom's unless the density has a maximum there.", "The values leave out spin–orbit coupling."], "caution": "The crystal's structure or ground state is in some doubt; see the notes after the results.", "values": {"mean_charges_e": {"Zr": 1.36, "Au": -2.92, "Al": 0.78}, "mean_basin_volumes_Å3": {"Zr": 16.0, "Au": 30.7, "Al": 12.2}}, "structure": {"cell": {"a": 4.106, "b": 10.285, "c": 6.73}, "sites": [["Zr", "4c", 0, 0.0632, 0.25], ["Au", "4c", 0, 0.7749, 0.25], ["Al", "8f", 0, 0.3784, 0.0558]], "relaxed_in": "r²SCAN", "starting_structure": "a calculated one from the Alexandria database"}, "ground_state": {"method": "r²SCAN", "program": "our DFT code", "energy_above_hull_meV_per_atom": 50, "magnetic_order": "none"}, "notes_on_the_results": {"notes": ["The remaining notes are on the crystal's structure and ground state.", "Another structure of this formula, one from Alexandria in space group P4/mmm, lies 17 meV per atom below the crystal."]}, "run_times": {"this_property": ["Our DFT code, r²SCAN single point with Bader charges (8 atoms, 600 k-points): 38 s on 4 vCPUs (Intel Xeon)."]}}